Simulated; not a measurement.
{"formula": "PtRh5Te12", "space_group": "C2/m", "property": "relaxed structure and formation energy", "method": {"name": "r²SCAN+rVV10", "program": "dft", "known_error": "On layered crystals in our tests, it missed measured formation enthalpies by 0.08 eV per atom and volumes by 1.9% on average. Its competing phases and elements may have used any of our builds. Put on one zero, their energies agreed within 0.13 meV per atom in nine of ten, but about one magnetic run in fifty ended in another state."}, "notes": ["The values with spin–orbit coupling rest on a further run, with no atom moved. All the others leave it out.", "The hull is built from a list of measured and predicted phases of these elements, in the same method. Most of those were relaxed by a learned potential and then loosely by DFT, which in a few left the potential's cell as it was.", "In our tests the cohesive energies of 22 transition metals missed by 0.4 eV per atom on average, and a compound carries its elements' errors in proportion.", "The states at the Fermi level are averaged over about 0.1 eV.", "A label such as Rh1 counts that element's sites, in the structure's order.", "The formation energy is relative to fcc Pt, fcc Rh and trigonal Te.", "Our list of phases has no other structure of this formula, so none was compared."], "structure": {"cell": {"a": 6.749, "b": 11.705, "c": 11.672, "beta": 101.06}, "sites": [["Pt", "2a", 0, 0, 0], ["Rh", "2d", 0, 0.5, 0.5], ["Rh", "4g", 0, 0.3333, 0], ["Rh", "4h", 0, 0.1671, 0.5], ["Te", "4i", 0.2068, 0, 0.6218], ["Te", "4i", 0.3789, 0, 0.1227], ["Te", "8j", 0.1282, 0.169, 0.8773], ["Te", "8j", 0.2068, 0.3333, 0.6219]], "relaxed_in": "r²SCAN+rVV10", "before_relaxation": {"source": "a calculated one from the Alexandria database", "space_group": "C2/m", "cell": {"a": 6.987, "b": 11.772, "c": 11.491, "beta": 90.94}, "sites": [["Pt", "2a", 0, 0, 0], ["Rh", "2d", 0, 0.5, 0.5], ["Rh", "4g", 0, 0.3331, 0], ["Rh", "4h", 0, 0.1663, 0.5], ["Te", "4i", 0.1753, 0, 0.619], ["Te", "4i", 0.3346, 0, 0.1194], ["Te", "8j", 0.1716, 0.1691, 0.8796], ["Te", "8j", 0.1754, 0.333, 0.6185]]}}, "values": {"formation_energy_eV_per_atom": -0.417, "energy_above_hull_meV_per_atom": 57, "cohesive_energy_eV_per_atom": 4.04, "band_gap_eV": 0.0, "states_at_fermi_level_per_eV_per_atom": 0.45, "unenhanced_sommerfeld_coefficient_mJ_per_K2_per_mol_of_atoms": 1.06, "density_g_per_cm3": 8.22, "volume_Å3_per_atom": 25.14, "magnetic_order": "none", "formation_energy_with_spin_orbit_eV_per_atom": -0.416, "band_gap_with_spin_orbit_eV": 0.0, "states_at_fermi_level_with_spin_orbit_per_eV_per_atom": 0.43, "dimensions_of_bonding": 2, "is_polar": false, "nearest_neighbours_Å": {"Rh–Te": 2.64, "Pt–Te": 2.68}, "neighbours": {"Pt": "6 Te at 2.68 Å [PtTe₆ octahedron, angles 85 to 95°]", "Rh1, Rh2 and Rh3": "6 Te at 2.64 to 2.65 Å [RhTe₆ octahedron, angles 85 to 95°]", "Te1 and Te4": "3 Rh at 2.65 Å", "Te2 and Te3": "2 Rh at 2.64 Å and 1 Pt at 2.68 Å"}, "shortest_distances_of_other_pairs_Å": {"Rh–Rh": 3.89, "Pt–Rh": 3.9}, "lowest_mixture_of_other_formulas": [{"formula": "RhTe2", "space_group": "C2/m", "share_of_atoms": 0.778, "formation_energy_eV_per_atom": -0.479, "structure_is_by_analogy": true}, {"formula": "Pt3RhTe8", "space_group": "C2/m", "share_of_atoms": 0.222, "formation_energy_eV_per_atom": -0.454, "structure_is_by_analogy": true}], "energy_above_that_mixture_meV_per_atom": 57}, "notes_on_the_results": {"notes": ["DFT reaches this structure both by itself and after a learned potential has taken the relaxation's first steps. No distortion of lower symmetry was looked for, except any that an order of spins or orbitals brings, so the crystal may be unstable against one.", "Through its 6 Te, Pt shares edges with 6 Rh. Through their 6 Te, Rh1 and Rh3 each share edges with 6 Rh. Through its 6 Te, Rh2 shares edges with 3 Pt and 3 Rh.", "The strongest bonds, judged by their lengths, form layers, and the shortest contact between those is Te–Te at 3.67 Å.", "The RhTe₂ in the mixture lies 24 meV per atom below a measured form, which is in space group Pa-3 (COD 4124648).", "No lower state came from starting with parallel or opposed spins."]}, "run_times": {"relaxation_and_ground_state": ["The learned potential PET-MAD, first guess at the structure, which DFT may not use (18 atoms): 12 s on 4 vCPUs (AMD EPYC).", "r²SCAN+rVV10 single point, 14 runs: from 8 s (18 atoms, 75 k-points, light settings) to 2.1 min (36 atoms, 48 k-points, spin-polarised, light settings) on 16 vCPUs, summing to 6.8 min.", "r²SCAN+rVV10 relaxation, 4 runs (18 atoms): from 22 s (32 k-points, 7 steps) to 85 s (216 k-points, 5 steps) on 16 vCPUs (Intel Xeon), summing to 2.8 min.", "r²SCAN+rVV10 single point with band energies (18 atoms, 120 k-points, bands at 160 k-points): 66 s on 16 vCPUs (Intel Xeon).", "r²SCAN+rVV10 single point with density of states (18 atoms, 45 k-points, 360-point k-mesh for the density of states): 45 s on 16 vCPUs (Intel Xeon).", "r²SCAN+rVV10+SOC single point with density of states (18 atoms, 45 k-points, 360-point k-mesh for the density of states): 73 s on 16 vCPUs (Intel Xeon).", "Together these used 3.4 vCPU-hours."]}}